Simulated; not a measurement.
{"formula": "Sr2AgIrO6", "space_group": "P-1", "property": "Bader charges", "method": {"name": "r²SCAN, with Bader's analysis of the density", "program": "our DFT code", "known_error": "In our tests on over 100 crystals, our DFT code's and VASP's mean charges of an element differed by 0.01 e in the median, and by about 0.3 e at most, in perchlorates, where our DFT code's match a calculation with all the electrons."}, "notes": ["Sites are numbered by element in the order of the structure's list, and are given only where an element's atoms differ by 0.05 e or more.", "A Bader charge is not an oxidation state: in a salt it's usually smaller, and in an alloy it also counts how the atoms share the space.", "Our own script averages the atoms' charges, and gives any maximum of the density on a bond between two like atoms of a non-metal or metalloid to those atoms.", "The values leave out spin–orbit coupling.", "The remaining notes are on the crystal's structure and ground state.", "The magnetic orders were compared without spin–orbit coupling, which is strong on Ir, and can change which is lowest.", "r²SCAN can choose the wrong magnetic order, or give one to a crystal that really has none."], "caution": "The crystal's structure or ground state is in some doubt; see the notes after the results.", "structure": {"cell": {"a": 5.815, "b": 6.119, "c": 7.799, "alpha": 86.46, "beta": 87.59, "gamma": 82.81}, "sites": [["Ag", "2i", 0.2419, 0.2532, 0.2514], ["Sr", "2i", 0.2573, 0.7398, 0.4898], ["Sr", "2i", 0.2634, 0.7755, 0.0044], ["Ir", "2i", 0.2397, 0.2516, 0.7514], ["O", "2i", 0.0615, 0.5789, 0.2557], ["O", "2i", 0.0896, 0.0024, 0.6998], ["O", "2i", 0.1742, 0.187, 0.9926], ["O", "2i", 0.3077, 0.3206, 0.5107], ["O", "2i", 0.3982, 0.4931, 0.7992], ["O", "2i", 0.4655, 0.94, 0.2383]], "relaxed_in": "r²SCAN", "starting_structure": "a calculated one from the Alexandria database"}, "values": {"mean_charges_e": {"Ag": 0.97, "Sr": 1.64, "Ir": 2.26, "O": -1.09}, "charges_of_unlike_sites_e": {"O1": -1.05, "O2": -1.11, "O3": -1.07, "O4": -1.07, "O5": -1.09, "O6": -1.11}, "mean_basin_volumes_Å3": {"Ag": 15.8, "Sr": 16.4, "Ir": 10.5, "O": 13.0}}, "ground_state": {"method": "r²SCAN", "program": "our DFT code", "energy_above_hull_meV_per_atom": 28, "magnetic_order": "antiferromagnetic", "kind_of_order_is_decided_in_this_method": false}, "notes_on_the_results": {"notes": ["The remaining notes are on the crystal's structure and ground state.", "The crystal's relaxation began in space group R3 with 10 atoms in the primitive cell, and didn't keep that symmetry.", "The magnetic order is undecided, since the states that were compared may fill their orbitals differently.", "Against the structure on which the magnetic orders were first compared, the lowest one's relaxation strains the crystal by up to 9.5% and shifts atoms by up to 0.47 Å.", "Without a U, the gap in r²SCAN of a compound with moments on an open d shell can be several times too narrow."]}, "run_times": {"this_property": ["Our DFT code, r²SCAN single point with Bader charges (40 atoms, 216 k-points, spin-polarised): 2.3 min on 16 vCPUs (AMD EPYC)."]}}